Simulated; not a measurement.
{"formula": "Sr4Nb2O9", "space_group": "P6_3/m", "property": "band gap", "method": {"name": "HSE06, without phonons or spin–orbit coupling, but for the values that name the coupling", "program": "dft"}, "structure": {"cell": {"a": 5.884, "c": 15.692}, "sites": [["Sr", "2a", 0, 0, 0.25], ["Sr", "2b", 0, 0, 0], ["Sr", "4f", "1/3", "2/3", 0.139], ["Nb", "4f", "1/3", "2/3", 0.6542], ["O", "6h", 0.448, 0.0375, 0.25], ["O", "12i", 0.0826, 0.3502, 0.6031]], "relaxed_in": "r²SCAN", "starting_structure": "a calculated one from the Alexandria database"}, "values": {"band_gap_eV": 5.42, "gap_type": "indirect", "valence_top_at": "M", "conduction_bottom_at": "Γ", "least_direct_gap_eV": 5.52, "least_direct_gap_at": "Γ", "band_gap_with_spin_orbit_eV": 5.42}, "ground_state": {"method": "r²SCAN", "program": "dft", "energy_above_hull_meV_per_atom": 0, "band_gap_eV": 4.34, "magnetic_order": "none"}, "notes_on_the_results": {"notes": ["Spin–orbit coupling doesn't change the gap in r²SCAN on this structure, and so is taken not to change HSE06's."], "on_the_method": {"known_error": "In our tests on 35 oxides of early transition metals to which it gave over 4 eV, HSE06's gap was always wider than the measured one, mostly an edge of absorption, by 1.0 eV on average."}}, "run_times": {"this_property": ["HSE06 single point with band energies (30 atoms, 32 k-points, bands at 4 k-points): 50 s on 16 vCPUs (AMD EPYC).", "r²SCAN+SOC single point with band energies (30 atoms, 32 k-points, with a search for the band edges over many further k-points): 23 s on 16 vCPUs (AMD EPYC).", "Together these used 19 vCPU-minutes.", "Of these, the runs added for a study of the band edges with spin–orbit coupling (methods run: r²SCAN+SOC) used 6.1 vCPU-minutes.", "A calculation may also rest on runs that weren't added for it."]}}